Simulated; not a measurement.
{"series": "On bare MgO(100), one Mg atom takes one dmae after another", "what_changes": "their number", "about": "These values are gathered from the members' own records, and the series may have further members that aren't given here. A pair of members is compared in the methods that have both. The methods disagree on it if two put it in opposite orders, each by more than any stated margin, and it's otherwise too close to tell if one is within that margin. Signs are counted likewise. A percentage is null where the mean size is within the margin. Agreement between methods doesn't show that they're right.", "quantities": [{"quantity": "the energy to take up the last ligand from its acid, in eV", "methods_and_checks": ["A model of a step in thermal atomic layer etching. Materials and reagents are varied systematically, so this pair needn't be a known or workable etch. Each value is the energy of its equation's right side less the left, so a large positive one is a very unfavourable step. What isn't in square brackets is a gas. Each gas is the one written molecule, though some would condense or form dimers, as those of Al and Ga do strongly. Plane-wave PAW DFT, with no zero-point terms. Learned potentials proposed the structures, r²SCAN+rVV10 converged them, and any other method is a single point on those. RPBE has no dispersion term, so can put a state that dispersion binds, as it does a large adsorbed molecule, far too high. This sort missed our check against whether acetylacetone etches oxide powders continuously, a little or not at all, which tests only an order. Over 9 cases, the energy of an atom's whole removal from one flat face in r²SCAN+rVV10 put 7 of 20 like pairs (35%) in the measured order, where the mark was 75% and chance gives 50%. So these energies alone don't tell which oxides an acid etches. No other acid was tested. Split afterwards, 4 of 6 pairs of one valence were right, but only 3 of the other 14. The likely reason is that these energies lack the entropy of the gas that is used up, and so favour a metal that takes more ligands. With two or more ligands on the atom, one search alone can miss a far lower form. "], "members": [{"member": "1", "note": "[surface] + Hdmae → [Mg with 1 dmae, 1 H]. dmae is 2-dimethylaminoethoxide.", "r²SCAN+rVV10": -1.12, "HSE06-D3(BJ)": -1.24, "rev-vdW-DF2": -0.85, "RPBE": 0.31, "ωB97M-V": -1.05}, {"member": "2", "note": "[Mg with 1 dmae, 1 H] + Hdmae → [Mg with 2 dmae, 2 H]. dmae is 2-dimethylaminoethoxide. By a learned potential, the surface with 2 dmae on its Mg atom and 2 H on its O atoms is metastable by about 0.4 eV. Its own record lists a doubt.", "r²SCAN+rVV10": -1.14, "HSE06-D3(BJ)": -1.25, "rev-vdW-DF2": -0.88, "RPBE": 0.4, "ωB97M-V": -1.18}], "agreement": {"margin": 0.03, "all methods but RPBE": {"on_each_member's_sign": {"agree": 2, "disagree": 0}, "on_each_pair's_order": {"agree": 0, "disagree": 0, "too_close_to_tell": 1}}, "all methods": {"on_each_member's_sign": {"agree": 0, "disagree": 2}, "on_each_pair's_order": {"agree": 0, "disagree": 1}}, "HSE06-D3(BJ) against r²SCAN+rVV10": {"on_each_member's_sign": {"agree": 2, "disagree": 0}, "on_each_pair's_order": {"agree": 0, "disagree": 0, "too_close_to_tell": 1}, "mean_difference": -0.115, "mean_absolute_difference_as_percent_of_the_mean_size": 10.2, "mean_absolute_difference_in_changes_between_members_as_percent_of_their_mean_size": null}, "rev-vdW-DF2 against r²SCAN+rVV10": {"on_each_member's_sign": {"agree": 2, "disagree": 0}, "on_each_pair's_order": {"agree": 0, "disagree": 0, "too_close_to_tell": 1}, "mean_difference": 0.265, "mean_absolute_difference_as_percent_of_the_mean_size": 23.5, "mean_absolute_difference_in_changes_between_members_as_percent_of_their_mean_size": null}, "ωB97M-V against r²SCAN+rVV10": {"on_each_member's_sign": {"agree": 2, "disagree": 0}, "on_each_pair's_order": {"agree": 0, "disagree": 0, "too_close_to_tell": 1}, "mean_difference": 0.015, "mean_absolute_difference_as_percent_of_the_mean_size": 4.9, "mean_absolute_difference_in_changes_between_members_as_percent_of_their_mean_size": null}, "RPBE against r²SCAN+rVV10": {"on_each_member's_sign": {"agree": 0, "disagree": 2}, "on_each_pair's_order": {"agree": 0, "disagree": 0, "too_close_to_tell": 1}, "mean_difference": 1.49, "mean_absolute_difference_as_percent_of_the_mean_size": 131.4, "mean_absolute_difference_in_changes_between_members_as_percent_of_their_mean_size": null}}}]}